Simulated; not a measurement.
{"formula": "Tb(SO4)F·H2O", "space_group": "P2_1/c", "property": "band gap", "method": {"name": "HSE06, without phonons or spin–orbit coupling", "program": "our DFT code"}, "notes": ["Real 4f levels can lie within the gap, and absorb light below it.", "Coordinates of k are in the reciprocal axes of the conventional cell.", "The remaining notes are on the crystal's structure and ground state.", "Tb is calculated as trivalent, with its 4f electrons held in the core, so their moment and levels are left out. Its PAW file is pslibrary's, regenerated with an added f projector that was set by agreement with VASP."], "structure": {"cell": {"a": 4.979, "b": 7.321, "c": 12.084, "beta": 107.31}, "sites": [["Tb", "4e", 0.0277, 0.2091, 0.3117], ["H", "4e", 0.2447, 0.4953, 0.5965], ["H", "4e", 0.3412, 0.6703, 0.5425], ["S", "4e", 0.4024, 0.1412, 0.6131], ["O", "4e", 0.211, 0.6247, 0.5819], ["O", "4e", 0.2364, 0.5254, 0.103], ["O", "4e", 0.2926, 0.5989, 0.834], ["O", "4e", 0.3182, 0.2215, 0.1864], ["O", "4e", 0.3639, 0.2201, 0.4966], ["F", "4e", 0.1711, 0.5007, 0.3205]], "relaxed_in": "r²SCAN", "starting_structure": "a measured one from the Crystallography Open Database"}, "values": {"band_gap_eV": 8.06, "gap_type": "direct", "valence_top_at": "Γ", "conduction_bottom_at": "Γ", "least_direct_gap_eV": 8.06}, "ground_state": {"method": "r²SCAN", "program": "our DFT code", "energy_above_hull_meV_per_atom": 0, "band_gap_eV": 6.75, "magnetic_order_without_4f_moments": "none"}, "notes_on_the_results": {"notes": ["The valence bands are as high at the zone-boundary point k = (0, 0, 0.5), to within 0.01 eV.", "The remaining notes are on the crystal's structure and ground state.", "Tb's filled 4f level can really lie above the anions' bands, and narrow the gap greatly. Tb₂O₃'s measured optical gap is 3.8 eV (quoted by Gillen et al., arXiv:1208.0503), while in our test HSE06 gave 5.1 with Tb's 4f shell frozen."], "on_the_method": {"known_error": "In our tests on 19 crystals other than halides to which it gave over 6 eV, HSE06 missed the measured gap, mostly an edge of absorption, by 0.65 eV on average, and was usually too narrow."}}, "run_times": {"this_property": ["Our DFT code, HSE06 single point with band energies (40 atoms, 16 k-points, bands at 4 k-points): 3.5 min on 16 vCPUs (AMD EPYC)."]}}